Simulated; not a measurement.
{"formula": "Co5Zn2GaB2", "space_group": "P4/mbm", "property": "Bader charges", "method": {"name": "r²SCAN, with Bader's analysis of the density", "program": "our DFT code", "known_error": "In our tests on over 100 crystals, our DFT code's and VASP's mean charges of an element differed by 0.01 e in the median, and by about 0.3 e at most, in perchlorates, where our DFT code's match a calculation with all the electrons."}, "notes": ["Sites are numbered by element in the order of the structure's list, and are given only where an element's atoms differ by 0.05 e or more.", "A Bader charge is not an oxidation state: in a salt it's usually smaller, and in an alloy it also counts how the atoms share the space.", "Our own script averages the atoms' charges, and gives any maximum of the density on a bond between two like atoms of a non-metal or metalloid to those atoms.", "Electrons between the atoms, as in an electride, count as an atom's unless the density has a maximum there.", "The remaining notes are on the crystal's structure and ground state.", "r²SCAN puts the magnetic metals Cr, Fe and Co too low in energy beside many of their compounds, so one that has been made can seem unstable, most of all where that element is among its competing phases."], "values": {"mean_charges_e": {"Co": -0.13, "Zn": 0.53, "Ga": 0.16, "B": -0.29}, "charges_of_unlike_sites_e": {"Co1": -0.05, "Co2": -0.15}, "mean_basin_volumes_Å3": {"Co": 10.8, "Zn": 10.5, "Ga": 11.6, "B": 7.0}}, "structure": {"cell": {"a": 8.657, "c": 2.696}, "sites": [["Co", "2c", 0, 0.5, 0.5], ["Co", "8j", 0.0693, 0.2189, 0.5], ["Zn", "4g", 0.177, 0.677, 0], ["Ga", "2a", 0, 0, 0], ["B", "4g", 0.3759, 0.8759, 0]], "relaxed_in": "r²SCAN", "starting_structure": "a calculated one from the Alexandria database"}, "ground_state": {"method": "r²SCAN", "program": "our DFT code", "energy_above_hull_meV_per_atom": 68, "magnetic_order": "none"}, "run_times": {"this_property": ["Our DFT code, r²SCAN single point with Bader charges (20 atoms, 450 k-points): 26 s on 16 vCPUs (AMD EPYC)."]}}